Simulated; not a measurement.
{"material": "amorphous SiO₂/largely crystalline HfO₂ with an oxide layer of 75% Sc and 25% Bi", "family": "dipole layers between amorphous silica and largely crystalline hafnia", "design": {"dopant": "Bi", "codopant": "Sc", "share": 75}, "added_cations_1e14_per_cm2": {"Bi": 1.81, "Sc": 5.44}, "method": "Learned potentials made this structure. NEP89 quenched the two films, and PET-MAD relaxed them, and then, with every mass set to 25 u, melted the middle of the stack at 5000 K, held it at 3200 K for 4.5 ps, cooled it to 1400 K in 9 ps and then to 100 K, and relaxed it. r²SCAN at 500 eV (PAW, Γ point, dipole correction) then relaxed it for up to 12 steps, towards 0.12 eV/Å. Atoms tagged 0 stayed where the potentials put them, and those tagged 2 moved as one body. The undoped stacks' and crystalline oxides' values were calculated beforehand in the DFT code, with the same PAW files. A threshold shift is the vacuum step of a blank, which is the same stack with a layer of HfO₂, less this stack's.", "check_against_measurements": "This method missed its check: for six elements, differences between mean shifts were 0.32 V off, where 0.25 was allowed and predicting no change gives 0.44. That supports a large change's direction, and not its size. The other quantities are unchecked. No measured shift was compared for Bi. Measured with Sc alone, in other stacks: −0.05 V for a whole film of its oxide, with fixed charge taken out (Adachi et al., ECS Transactions 11(4), 157, 2007).", "limits": "There is no silicon channel, gate metal or fixed charge, and the layer was put at the interface by hand. The potentials have no explicit long-range electrostatics. PET-MAD's energies favour large dipoles more than r²SCAN's do, so it probably exaggerates differences between layers. The slab's free faces can set its gap. The melt's height is fixed by an assumed volume for each oxide, which the added thickness mostly repeats.", "note": "This is one small glass. Its step scatters from glass to glass by 0.6 to 1.2 V, depending on the layer, so only the mean of many is a prediction. A state's shares are as the DFT code divides it among the atoms, and another division would give other shares.", "zero_of_the_shifts": "The blank only adds HfO₂ to HfO₂, which should shift nothing, yet its vacuum step lies 0.26 ± 0.05 V from that of the stack with no layer, for an unknown cause. So the zero of these shifts is unsure by about that much, and those from the blank were mostly more negative than the measured ones.", "threshold_shift_of_all_cells_V": {"mean": -0.292, "standard_error": 0.066, "cells": 126, "mean_from_the_stack_with_no_layer": -0.022}, "r2SCAN": {"vacuum_step_hafnia_less_silica_eV": -0.955, "slab_gap_eV": 3.554, "highest_filled_state_shares": {"Si": 0.0, "O": 0.95, "Hf": 0.04, "Sc": 0.01, "Bi": 0.0}, "lowest_empty_state_shares": {"Si": 0.0, "O": 0.41, "Hf": 0.09, "Sc": 0.07, "Bi": 0.42}, "threshold_shift_V": -0.589, "largest_force_left_eV_per_angstrom": 0.084, "dopants": {"Bi": {"effective_coordination_number": 3.23, "oxygen_bond_angstrom": 2.147, "share_of_its_oxygens_on_Si": 0.29, "share_of_its_oxygens_on_Hf": 0.71}, "Sc": {"effective_coordination_number": 4.52, "oxygen_bond_angstrom": 2.065, "share_of_its_oxygens_on_Si": 0.17, "share_of_its_oxygens_on_Hf": 0.78}}, "Si_O_Si_bridges": 44, "oxygens_on_one_Si": 8, "O_O_bonds": 0}, "structure_from_the_learned_potentials": {"cell_angstrom": [10.5, 10.5, 29.0], "elements": "Si O Si Si Si O O O O Si O O Si O O O O O Si O O Si O O Si Si O Si O Si O O O O Si O O Si O Si O O O Si Si O Si Si Si O Si O O O Si O O O O O O O O Si O O O O O Si O O Hf O Hf O O O O O O Hf O O O Hf Hf O Hf O O Hf Hf Hf O O Hf O Hf O O Hf Hf Hf O Hf O O O Hf O O Hf Hf Hf O O O O O O Hf O O Hf O O O O O O O O O O Hf O O Hf Hf O O O O Sc O O O O O O O Sc O Sc Bi Bi Sc O Sc O O O Sc", "tags": "00001001110001000001110011011001110110111000011011000011100110111100100022121212221221212222211121112112212222112212212112211122222111111211111111111111111111111111", "positions_angstrom": [[8.664, 9.329, 6.318], [10.185, 8.838, 6.257], [7.684, 6.596, 6.171], [7.259, 2.282, 8.597], [8.848, 8.61, 11.174], [2.057, 10.131, 6.239], [5.978, 1.662, 7.803], [3.541, 5.472, 12.011], [5.294, 7.649, 11.911], [2.827, 2.408, 9.134], [9.453, 3.037, 5.324], [3.985, 9.291, 7.714], [4.941, 5.082, 6.344], [10.336, 0.264, 9.368], [10.035, 4.465, 7.573], [1.264, 8.725, 8.302], [8.048, 9.364, 7.838], [1.68, 3.224, 8.37], [7.469, 8.053, 8.637], [3.388, 0.353, 15.038], [3.741, 7.275, 9.833], [2.288, 9.678, 15.01], [6.226, 5.941, 5.828], [8.746, 0.332, 5.707], [5.329, 4.392, 9.257], [4.465, 6.48, 11.119], [8.416, 2.32, 7.481], [9.332, 0.958, 10.47], [4.187, 3.247, 9.44], [5.539, 1.998, 6.257], [4.389, 0.881, 5.987], [1.205, 7.447, 12.75], [10.03, 8.193, 10.118], [7.925, 1.466, 9.831], [3.386, 0.126, 7.028], [2.122, 2.157, 10.566], [0.577, 4.5, 10.118], [2.026, 5.938, 6.191], [8.959, 10.22, 11.484], [4.809, 9.246, 11.851], [6.797, 3.721, 9.134], [6.88, 1.986, 5.334], [7.811, 8.13, 5.569], [4.512, 8.522, 9.015], [0.859, 4.606, 8.487], [10.083, 2.238, 11.192], [0.943, 3.166, 11.084], [1.22, 8.806, 6.681], [2.921, 4.416, 13.133], [5.528, 5.417, 10.48], [9.922, 4.499, 5.944], [8.8, 5.603, 5.549], [1.813, 5.718, 7.792], [5.887, 7.891, 8.496], [1.766, 8.913, 12.427], [1.558, 3.728, 12.467], [5.474, 10.444, 12.704], [4.932, 5.23, 7.947], [3.539, 5.602, 5.726], [1.493, 9.539, 10.951], [3.356, 9.064, 12.538], [0.9, 5.006, 5.428], [4.739, 9.604, 10.241], [0.582, 9.322, 9.636], [7.587, 8.221, 10.231], [8.809, 7.713, 12.487], [4.967, 3.49, 6.033], [1.839, 7.519, 5.938], [1.29, 9.838, 13.718], [8.409, 1.913, 5.91], [7.998, 6.759, 7.785], [3.024, 1.074, 8.272], [5.979, 5.392, 22.15], [7.09, 3.642, 21.86], [4.517, 0.008, 19.486], [9.812, 0.139, 21.662], [0.57, 5.389, 19.847], [7.421, 1.893, 23.674], [8.22, 7.56, 17.645], [4.612, 1.889, 23.626], [9.811, 3.635, 21.658], [3.314, 0.139, 23.249], [8.052, 5.224, 16.448], [1.842, 0.138, 21.857], [7.092, 0.144, 21.86], [0.884, 6.602, 14.577], [0.727, 1.889, 22.139], [3.203, 3.634, 17.708], [0.729, 8.889, 22.142], [2.17, 8.89, 23.672], [2.17, 1.892, 23.665], [8.567, 3.639, 23.247], [0.729, 5.388, 22.14], [4.619, 3.76, 19.454], [9.732, 7.822, 15.224], [5.653, 6.987, 18.106], [5.98, 8.893, 22.148], [4.781, 5.631, 16.012], [9.472, 7.377, 19.429], [3.289, 5.333, 19.666], [4.563, 0.142, 21.666], [1.797, 5.216, 18.178], [9.697, 3.66, 19.565], [8.566, 0.141, 23.249], [7.423, 5.39, 23.676], [1.811, 9.016, 18.525], [9.864, 1.89, 23.618], [4.613, 5.39, 23.625], [1.841, 7.139, 21.858], [5.976, 1.892, 22.149], [3.144, 8.823, 19.999], [2.672, 0.528, 18.655], [3.315, 7.138, 23.25], [3.312, 3.639, 23.249], [9.378, 0.402, 19.662], [9.81, 7.138, 21.658], [4.613, 8.889, 23.622], [6.126, 0.423, 18.283], [2.17, 5.389, 23.671], [4.421, 9.124, 17.719], [0.321, 3.605, 17.895], [8.569, 7.139, 23.25], [7.423, 8.895, 23.676], [0.307, 1.933, 20.08], [7.274, 1.715, 17.058], [8.578, 5.404, 19.361], [4.562, 7.14, 21.665], [9.865, 5.387, 23.615], [4.562, 3.639, 21.666], [1.842, 3.641, 21.854], [9.865, 8.884, 23.618], [5.821, 2.032, 15.6], [0.459, 8.896, 20.083], [5.747, 8.846, 19.991], [0.059, 0.109, 18.116], [4.394, 7.532, 16.36], [5.826, 5.302, 20.009], [7.091, 7.143, 21.865], [6.677, 8.967, 17.918], [4.283, 7.173, 19.591], [1.376, 9.823, 16.369], [8.376, 9.142, 19.516], [5.966, 3.621, 17.827], [0.248, 7.782, 17.948], [7.824, 6.965, 15.402], [3.925, 3.257, 13.801], [5.12, 1.914, 20.048], [0.846, 5.612, 16.431], [2.39, 5.292, 14.354], [9.904, 5.276, 14.128], [2.792, 8.109, 15.16], [8.386, 2.086, 19.022], [4.631, 3.76, 16.1], [2.807, 7.121, 17.946], [9.723, 9.079, 16.706], [8.492, 5.622, 12.49], [1.466, 1.564, 17.296], [6.993, 5.472, 18.136], [7.117, 5.967, 13.88], [4.766, 1.295, 14.02], [6.237, 8.225, 15.913], [8.864, 2.494, 16.196], [8.046, 10.272, 16.848], [9.687, 4.283, 16.029]]}, "structure_after_r2SCAN": {"cell_angstrom": [10.5, 10.5, 29.0], "elements": "Si O Si Si Si O O O O Si O O Si O O O O O Si O O Si O O Si Si O Si O Si O O O O Si O O Si O Si O O O Si Si O Si Si Si O Si O O O Si O O O O O O O O Si O O O O O Si O O Hf O Hf O O O O O O Hf O O O Hf Hf O Hf O O Hf Hf Hf O O Hf O Hf O O Hf Hf Hf O Hf O O O Hf O O Hf Hf Hf O O O O O O Hf O O Hf O O O O O O O O O O Hf O O Hf Hf O O O O Sc O O O O O O O Sc O Sc Bi Bi Sc O Sc O O O Sc", "tags": "00001001110001000001110011011001110110111000011011000011100110111100100022121212221221212222211121112112212222112212212112211122222111111211111111111111111111111111", "positions_angstrom": [[8.664, 9.329, 6.318], [10.185, 8.838, 6.257], [7.684, 6.596, 6.171], [7.259, 2.282, 8.597], [8.85, 8.63, 11.163], [2.057, 10.131, 6.239], [5.978, 1.662, 7.803], [3.386, 5.599, 11.943], [5.209, 7.729, 11.896], [2.821, 2.407, 9.146], [9.453, 3.037, 5.324], [3.985, 9.291, 7.714], [4.941, 5.082, 6.344], [10.244, 0.29, 9.285], [10.035, 4.465, 7.573], [1.264, 8.725, 8.302], [8.048, 9.364, 7.838], [1.68, 3.224, 8.37], [7.469, 8.053, 8.637], [3.135, 0.619, 14.853], [3.709, 7.299, 9.793], [1.983, 9.997, 14.803], [6.226, 5.941, 5.828], [8.746, 0.332, 5.707], [5.31, 4.403, 9.27], [4.401, 6.544, 11.104], [8.416, 2.32, 7.481], [9.293, 0.964, 10.443], [4.184, 3.241, 9.449], [5.539, 1.998, 6.257], [4.389, 0.881, 5.987], [1.052, 7.691, 12.563], [10.051, 8.25, 10.127], [7.87, 1.462, 9.845], [3.386, 0.126, 7.028], [2.105, 2.214, 10.587], [0.532, 4.52, 10.093], [2.026, 5.938, 6.191], [8.951, 10.236, 11.474], [4.747, 9.346, 11.826], [6.783, 3.726, 9.142], [6.88, 1.986, 5.334], [7.811, 8.13, 5.569], [4.512, 8.522, 9.015], [0.859, 4.606, 8.487], [10.043, 2.244, 11.141], [0.88, 3.196, 11.061], [1.22, 8.806, 6.681], [2.692, 4.631, 13.084], [5.463, 5.435, 10.507], [9.922, 4.499, 5.944], [8.8, 5.603, 5.549], [1.813, 5.718, 7.792], [5.887, 7.891, 8.496], [1.704, 9.115, 12.268], [1.398, 3.819, 12.447], [5.361, 10.588, 12.656], [4.932, 5.23, 7.947], [3.539, 5.602, 5.726], [1.55, 9.719, 10.776], [3.285, 9.173, 12.485], [0.9, 5.006, 5.428], [4.732, 9.638, 10.206], [0.551, 9.388, 9.574], [7.6, 8.211, 10.22], [8.737, 7.704, 12.446], [4.967, 3.49, 6.033], [1.839, 7.519, 5.938], [1.127, 10.143, 13.42], [8.409, 1.913, 5.91], [7.998, 6.759, 7.785], [3.024, 1.074, 8.272], [5.511, 5.846, 21.888], [6.623, 4.096, 21.598], [4.122, 0.451, 19.194], [9.344, 0.594, 21.4], [0.145, 5.834, 19.597], [6.953, 2.347, 23.412], [7.827, 7.941, 17.368], [4.144, 2.344, 23.364], [9.343, 4.089, 21.396], [2.847, 0.594, 22.987], [7.736, 5.577, 16.227], [1.375, 0.593, 21.595], [6.624, 0.599, 21.598], [0.559, 6.891, 14.367], [0.259, 2.344, 21.877], [2.848, 4.069, 17.464], [0.261, 9.344, 21.88], [1.703, 9.345, 23.41], [1.702, 2.346, 23.403], [8.099, 4.094, 22.985], [0.261, 5.842, 21.878], [4.227, 4.193, 19.186], [9.408, 8.112, 15.003], [5.269, 7.427, 17.874], [5.512, 9.348, 21.886], [4.557, 5.996, 15.812], [9.055, 7.782, 19.155], [2.883, 5.766, 19.443], [4.095, 0.597, 21.404], [1.43, 5.637, 17.966], [9.295, 4.079, 19.32], [8.098, 0.596, 22.987], [6.955, 5.845, 23.414], [1.391, 9.462, 18.261], [9.397, 2.345, 23.356], [4.145, 5.845, 23.363], [1.373, 7.594, 21.596], [5.509, 2.347, 21.887], [2.734, 9.282, 19.7], [2.278, 0.967, 18.326], [2.847, 7.593, 22.988], [2.845, 4.094, 22.987], [9.004, 0.79, 19.396], [9.342, 7.593, 21.396], [4.145, 9.344, 23.36], [5.788, 0.851, 18.06], [1.702, 5.844, 23.409], [4.096, 9.557, 17.414], [-0.01, 3.998, 17.69], [8.101, 7.594, 22.988], [6.955, 9.35, 23.414], [-0.11, 2.353, 19.828], [6.971, 2.09, 16.845], [8.162, 5.813, 19.097], [4.094, 7.594, 21.403], [9.397, 5.842, 23.353], [4.094, 4.094, 21.405], [1.374, 4.096, 21.592], [9.397, 9.339, 23.356], [5.553, 2.368, 15.399], [0.008, 9.399, 19.812], [5.316, 9.287, 19.736], [-0.327, 0.529, 17.82], [4.073, 7.888, 16.122], [5.409, 5.744, 19.744], [6.623, 7.598, 21.604], [6.3, 9.388, 17.655], [3.875, 7.611, 19.336], [0.984, 10.205, 16.078], [7.96, 9.553, 19.222], [5.615, 4.009, 17.597], [-0.144, 8.194, 17.707], [7.465, 7.28, 15.127], [3.715, 3.522, 13.765], [4.697, 2.353, 19.784], [0.482, 6.012, 16.223], [2.106, 5.554, 14.241], [9.674, 5.453, 13.918], [2.409, 8.416, 14.987], [8.017, 2.502, 18.765], [4.318, 4.118, 15.87], [2.436, 7.547, 17.704], [9.342, 9.45, 16.419], [8.219, 5.655, 12.327], [1.037, 1.991, 16.975], [6.587, 5.882, 17.86], [6.835, 6.079, 13.68], [4.574, 1.516, 13.889], [5.898, 8.571, 15.616], [8.614, 2.81, 15.996], [7.672, 10.653, 16.568], [9.366, 4.621, 15.83]]}, "run_times": ["melt and quench of 2 cells with the learned potential PET-MAD, 64 runs (164 atoms): 3,296 to 5,388 s each on 4 vCPUs (AMD EPYC).", "r²SCAN relaxation, 126 runs (164 atoms): 92 to 1,962 s each on 16 vCPUs (AMD EPYC, Intel Xeon).", "HSE06 single point, 4 runs (164 atoms): 405 to 858 s each on 16 vCPUs (AMD EPYC, Intel Xeon)."]}